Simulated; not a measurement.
{"formula": "MgZn2O3", "space_group": "P-3m1", "property": "relaxed structure and formation energy", "method": {"name": "r²SCAN", "program": "dft", "known_error": "On oxides and halides in our tests, it missed measured formation enthalpies by 0.07 eV per atom and volumes by 1% on average. Its competing phases and elements may have used any of our builds. Put on one zero, their energies agreed within 0.13 meV per atom in nine of ten, but about one magnetic run in fifty ended in another state."}, "notes": ["A learned potential took the relaxation's first steps, and DFT finished it. No distortion of lower symmetry was looked for, except any that an order of spins or orbitals brings, so the crystal may be unstable against one.", "The hull is built from a list of measured and predicted phases of these elements, in the same method. Most of those were relaxed by a learned potential and then loosely by DFT, which in a few left the potential's cell as it was.", "A label such as O1 counts that element's sites, in the structure's order.", "The formation energy is relative to hcp Mg, hcp Zn and O₂ molecules.", "The relaxed crystal is itself among the listed phases, one from the Materials Project.", "The gap in r²SCAN is typically 20 to 30% too narrow, by our tests."], "values": {"formation_energy_eV_per_atom": -2.014, "energy_above_hull_meV_per_atom": 68, "cohesive_energy_eV_per_atom": 4.21, "band_gap_eV": 2.62, "gap_is_direct": true, "least_direct_gap_eV": 2.62, "density_g_per_cm3": 5.87, "volume_Å3_per_atom": 9.58, "magnetic_order": "none", "dimensions_of_bonding": 3, "is_polar": false, "nearest_neighbours_Å": {"Mg–O": 2.1, "Zn–O": 2.13}, "neighbours": {"Mg": "6 O at 2.10 Å [MgO₆ octahedron]", "Zn": "6 O (3 at 2.13 and 3 at 2.14 Å) [ZnO₆ octahedron]", "O1": "6 Zn at 2.13 Å", "O2": "3 Mg at 2.10 Å and 3 Zn at 2.14 Å"}, "shortest_distances_of_other_pairs_Å": {"Mg–Zn": 2.99, "Mg–Mg": 3.01, "Zn–Zn": 3.01}, "lowest_mixture_of_other_formulas": [{"formula": "ZnO", "space_group": "P6_3mc", "share_of_atoms": 0.667, "formation_energy_eV_per_atom": -1.636, "structure_is_from": "the Materials Project"}, {"formula": "MgO", "space_group": "Fm-3m", "share_of_atoms": 0.333, "formation_energy_eV_per_atom": -2.973, "structure_is_from": "the Materials Project"}], "energy_above_that_mixture_meV_per_atom": 68}, "measured": ["Measured on MgZn2O3 (alloy, P63mc): band gap 3.99 eV (film, optical transmission)."], "structure": {"cell": {"a": 3.006, "c": 7.342}, "sites": [["Mg", "1a", 0, 0, 0], ["Zn", "2d", "1/3", "2/3", 0.3317], ["O", "1b", 0, 0, 0.5], ["O", "2d", "1/3", "2/3", 0.8386]], "relaxed_in": "r²SCAN", "before_relaxation": {"source": "a calculated one from the Alexandria database", "space_group": "P-3m1", "cell": {"a": 3.051, "c": 7.456}, "sites": [["Mg", "1a", 0, 0, 0], ["Zn", "2d", "1/3", "2/3", 0.3311], ["O", "1b", 0, 0, 0.5], ["O", "2d", "1/3", "2/3", 0.8397]]}}, "notes_on_the_results": {"notes": ["Through its 6 O, Mg shares edges with 6 Mg and 6 Zn, and corners with 6 Zn. Through its 6 O, Zn shares edges with 3 Mg and 9 Zn, and corners with 3 Mg and 3 Zn (Zn–O–Zn 180°).", "Another structure of this formula, one from Alexandria in space group Cc, lies 21 meV per atom below the crystal. That structure has a formation energy of −2.035 eV per atom and 11.8 Å³ per atom, and is listed with 12 atoms in its primitive cell. On its own mesh of k-points, that structure's gap is 2.0 eV in r²SCAN.", "No moments survive from a start with parallel spins.", "The band gap is direct, at Γ."]}, "run_times": {"relaxation_and_ground_state": ["The learned potential PET-MAD, first guess at the structure, which DFT may not use (6 atoms): 13 s on 4 vCPUs (AMD EPYC).", "r²SCAN single point, 2 runs (6 atoms): 5 s (144 k-points, spin-polarised) and 7 s (576 k-points) on 4 vCPUs (AMD EPYC).", "r²SCAN relaxation (6 atoms, 144 k-points, 6 steps): 7 s on 4 vCPUs (AMD EPYC).", "r²SCAN single point with band energies, 2 runs (6 atoms, 144 k-points): 6 s (bands at 3 k-points) and 7 s (bands at 139 k-points) on 4 vCPUs (AMD EPYC).", "Together these used 3.0 vCPU-minutes."]}}